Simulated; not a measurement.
{"step": "SiHCH3* → SiCH3* + H*", "face": "Mo₅Si₃(110)", "about": "Part of a network of reactions for the thermal atomic layer deposition of Mo5Si3 on itself. The slab was cut from the crystal at rev-vdW-DF2's lattice (a = 9.661, c = 4.905 Å), and is 6.8 Å thick, with its lowest 39% of atoms held and Si outermost. In rev-vdW-DF2 it had the lowest surface energy of 18 endings of 3 low-index faces that aren't polar, each in its smallest cell, at chemical potentials midway between those of the film's equilibria with its two neighbouring solids. In rev-vdW-DF2's tests of this slab with Cl, CO and an adatom, a finer k-mesh than the energies' moved an energy of adsorption by up to 0.01 eV (0.7%), a wider cell (where the site was the same) by 0.010 eV (0.5%), and more held layers by 0.11 eV (5.8%), where the percentages are of those energies' mean size.", "method": "Plane-wave PAW DFT in our DFT code. rev-vdW-DF2 made the structures and vibrations, from starts that learned potentials proposed, and r²SCAN+rVV10, optB88-vdW and RPBE are single points on those structures. optB88-vdW is close kin to rev-vdW-DF2, so their agreement shows little, and RPBE has no dispersion, so it binds large fragments too weakly. A star marks what is adsorbed. Each fragment is alone in its cell on a clean face, where a film that grows is crowded and rough. Energies are electronic, with no zero-point energy unless they say so. The slab is Mo30Si24, with its lowest 21 atoms held, in a cell of 1.01 nm² by 25 Å, with a dipole correction. Its k-mesh is 2×2 shifted for structures and 3×3 for energies, which are extrapolated from a Gaussian smearing of 0.2 eV. Each energy had a search for lower electronic states. rev-vdW-DF2's also tested for a magnet, and the other methods have spin only where it found one. Wavenumbers are with the slab held still, so by the reduced mass the stretch of a bond to one of its atoms is too low, by up to about half where that atom is much the lighter. Reactants and products are each at their lowest found, and apart, from runs that aren't among those timed here. Atoms count as bonded within 1.22 times the sum of their covalent radii plus 0.1 Å, and hollows of different stacking aren't told apart.", "search": "The learned potential PET-MAD began 18 scans and 40 guesses with the bonds half made, and refined the lowest, which it also tried at 24 other places. Another learned potential climbed from 32 copies of the lowest tops. DFT tried 3 of the lowest paths, and a lower one may exist. Moves between sites and conformers are taken to be faster than the step. One calculator jumped between all these structures, which is the likely cause of any warning on its trajectory's energy.", "known_errors": ["Against 15 barriers of small molecules on Ru, Rh, Ir and NiAl, derived from measurements (three are those of functionals that match molecular beams, one of them RPBE), the mean absolute error was 0.41 eV (46% of the mean size) in rev-vdW-DF2, 0.50 (55%) in r²SCAN+rVV10, 0.35 (39%) in optB88-vdW and 0.16 (18%) in RPBE. On average rev-vdW-DF2 put the 7 from the gas 0.56 eV (77%) too low, the 5 splittings on the surface 0.29 eV (31%) too low and the 3 recombinations 0.28 eV (22%) too high. In rev-vdW-DF2, 29 differences between them of over 0.2 eV (0.87 on average) were 58% off, and 86% had the right sign. So rev-vdW-DF2 missed our pass mark (0.2 eV and 25%, with differences under 50% off and 85% right in sign). RPBE met it. Trends between faces are barely tested. No measured case had a halogen, a precursor or a large ligand, or was on Mo or a silicide.", "A random 162 steps were searched again on PET-MAD alone, about three times as hard and from another seed. In rev-vdW-DF2 its top was over 0.1 eV lower (about 14% of a typical barrier) in 24, and that much higher in 11. Only 10 of the lower ones were converged saddles that lead to the products, and those were at most 0.5 eV lower.", "As a test of the program alone, VASP made r²SCAN+rVV10 single points on the same structures for 1099 steps of smaller fragments without spin. Its barriers differed from our DFT code's by a mean 0.004 eV (0.6% of their mean size), and by at most 0.03."], "outcome": "The top is a saddle that was converged on DFT's forces, with a negative curvature along its mode. DFT relaxations from its two sides gave the structures before and after it. Those could stop at 0.05 eV/Å, so either may be a shelf and no true minimum.", "top_above_the_reactants_eV": {"rev-vdW-DF2": 0.33, "r²SCAN+rVV10": 0.26, "optB88-vdW": 0.33, "RPBE": 0.16, "range": "0.17 eV, 63% of their mean size (0.07 eV without RPBE)"}, "reaction_energy_eV": {"rev-vdW-DF2": -0.3, "r²SCAN+rVV10": -0.32, "optB88-vdW": -0.31, "RPBE": -0.31, "range": "0.02 eV, 6% of their mean size (0.02 eV without RPBE)", "signs": "agree"}, "rates": {"about": "By transition-state theory, at kT/h over the highest in free energy of the top and the two sides, with no tunnelling, diffusion or count of equivalent paths. Where two fragments meet, a constant is per site, and is to be multiplied by both coverages. The adsorbate's atoms vibrate harmonically on a rigid slab, with imaginary modes and those under 50 cm⁻¹ raised to that, which understates the entropy of what is loosely bound.", "°C": [200, 300, 400], "forward": {"rev-vdW-DF2_zero_point_change_to_the_top_eV": -0.06, "rev-vdW-DF2_prefactor_over_the_top_at_300_°C_per_s": "4.6e+12", "log10_rate_constant_per_s": {"rev-vdW-DF2": [9.7, 10.2, 10.6], "r²SCAN+rVV10": [10.5, 10.9, 11.2], "optB88-vdW": [9.7, 10.2, 10.6], "RPBE": [11.5, 11.7, 11.9], "range": [1.8, 1.5, 1.3], "range_without_RPBE": [0.8, 0.7, 0.6]}}, "backward": {"rev-vdW-DF2_zero_point_change_to_the_top_eV": -0.03, "rev-vdW-DF2_prefactor_over_the_top_at_300_°C_per_s": "2.7e+12", "log10_rate_constant_per_s": {"rev-vdW-DF2": [6.0, 7.1, 7.9], "r²SCAN+rVV10": [6.5, 7.6, 8.3], "optB88-vdW": [5.8, 7.0, 7.9], "RPBE": [7.7, 8.5, 9.1], "range": [1.9, 1.5, 1.2], "range_without_RPBE": [0.7, 0.6, 0.4]}}}, "in_rev-vdW-DF2": {"apart": {"SiHCH3*": "Si to 2 Mo and 1 Si; H to 1 Mo", "SiCH3*": "Si to 2 Mo and 1 Si", "H*": "H to 2 Mo"}, "along_the_path": {"before": {"eV_against_the_top_on_the_structures_mesh": 0.0, "parting_Si5–H6_Å": 1.77, "bonded": "Si to 1 Mo and 2 Si; H to 1 Mo"}, "top": {"eV_against_the_top_on_the_structures_mesh": 0.0, "parting_Si5–H6_Å": 1.89, "bonded": "Si to 1 Mo and 2 Si; H to 1 Mo"}, "after": {"eV_against_the_top_on_the_structures_mesh": -0.12, "parting_Si5–H6_Å": 2.52, "bonded": "Si to 1 Mo and 2 Si; H to 2 Mo"}}, "at_the_top": {"bonds_to_the_slab_Å": {"Si5–Si(s)": [2.28, 2.29], "Si5–Mo(s)": [2.54], "H6–Mo(s)": [1.8]}, "own_bonds_Å": {"C1–H2": 1.1, "C1–H3": 1.1, "C1–H4": 1.1, "C1–Si5": 1.87, "Si5–H6": 1.89}, "bader_charge_e": -0.1, "bader_charges_e": {"C1": -0.72, "H2": 0.04, "H3": 0.04, "H4": 0.04, "Si5": 0.88, "H6": -0.38}, "work_function_eV": {"clean": 4.92, "with_it": 4.17}, "d_band_centre_of_the_bonded_atoms_when_clean_eV": -0.32, "largest_move_of_a_slab_atom_Å": 0.18, "wavenumbers_cm-1": "181i 86 130 136 264 265 323 515 725 751 769 1225 1396 1400 1614 2947 3025 3046", "structure_Å": "C1 0.00 0.00 3.21; H2 -0.54 -0.65 3.91; H3 -0.28 1.05 3.40; H4 1.08 -0.11 3.38; Si5 -0.40 -0.44 1.44; H6 0.78 0.83 0.70; Mo(s) 0.24 0.26 -0.92; Si(s) -0.31 -2.28 0.09; Si(s) -2.24 -0.48 0.09"}}, "run_times": ["a search for a fragment's poses with the learned potential PET-MAD (60 atoms): 165 s on 16 vCPUs (Intel Xeon).", "a search for a step's saddles with the learned potential PET-MAD (60 atoms): 1,341 s on 16 vCPUs (AMD EPYC).", "rev-vdW-DF2 search for a saddle and its ends in our DFT code, with the learned potential PET-MAD choosing the steps, 2 runs (60 atoms): 255 to 306 s each on 16 vCPUs (AMD EPYC).", "rev-vdW-DF2 relaxation of a slab in our DFT code (54 atoms): 20 s on 16 vCPUs (AMD EPYC).", "rev-vdW-DF2 single point on a slab in our DFT code, with a search for lower electronic states, 3 runs (54 to 60 atoms): 17 to 303 s each on 16 vCPUs (AMD EPYC, Intel Xeon).", "r²SCAN+rVV10 single point on a slab in our DFT code, with a search for lower electronic states, 2 runs (54 to 60 atoms): 51 to 90 s each on 16 vCPUs (AMD EPYC).", "optB88-vdW single point on a slab in our DFT code, with a search for lower electronic states, 2 runs (54 to 60 atoms): 35 to 41 s each on 16 vCPUs (AMD EPYC, Intel Xeon).", "RPBE single point on a slab in our DFT code, with a search for lower electronic states, 2 runs (54 to 60 atoms): 41 to 52 s each on 16 vCPUs (Intel Xeon).", "searches for saddles and their ends with a learned potential, and not DFT (60 atoms): 20 s on one shared H100.", "rev-vdW-DF2 force constants of an adsorbate by finite differences in our DFT code (60 atoms): 861 s on 16 vCPUs (Intel Xeon)."]}